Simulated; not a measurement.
{"formula": "SrNb2O6", "space_group": "C2/m", "property": "Bader charges", "method": {"name": "r²SCAN, with Bader's analysis of the density", "program": "our DFT code", "known_error": "In our tests on over 100 crystals, our DFT code's and VASP's mean charges of an element differed by 0.01 e in the median, and by about 0.3 e at most, in perchlorates, where our DFT code's match a calculation with all the electrons."}, "notes": ["Sites are numbered by element in the order of the structure's list, and are given only where an element's atoms differ by 0.05 e or more.", "A Bader charge is not an oxidation state: in a salt it's usually smaller, and in an alloy it also counts how the atoms share the space.", "Our own script averages the atoms' charges, and gives any maximum of the density on a bond between two like atoms of a non-metal or metalloid to those atoms.", "The remaining notes are on the crystal's structure and ground state.", "In a wide-gap oxide of Ti, V, Nb, Ta, Mo or W, the gap in r²SCAN is typically 0 to 15% below the measured edge of absorption, by our tests."], "values": {"mean_charges_e": {"Sr": 1.69, "Nb": 2.82, "O": -1.22}, "charges_of_unlike_sites_e": {"O1": -1.2, "O2": -1.27, "O3": -1.19}, "mean_basin_volumes_Å3": {"Sr": 17.3, "Nb": 9.6, "O": 16.0}}, "structure": {"cell": {"a": 9.989, "b": 3.868, "c": 7.539, "beta": 114.58}, "sites": [["Sr", "2a", 0, 0, 0], ["Nb", "4i", 0.1776, 0, 0.6214], ["O", "4i", 0.0153, 0, 0.6775], ["O", "4i", 0.3, 0, 0.4342], ["O", "4i", 0.3266, 0, 0.8626]], "relaxed_in": "r²SCAN", "starting_structure": "a calculated one from the Alexandria database"}, "ground_state": {"method": "r²SCAN", "program": "our DFT code", "energy_above_hull_meV_per_atom": 23, "magnetic_order": "none"}, "notes_on_the_results": {"notes": ["The remaining notes are on the crystal's structure and ground state.", "The crystal lies 23 meV per atom above another structure of this formula, a measured one (COD 1530911) in space group P2_1/c."]}, "run_times": {"this_property": ["Our DFT code, r²SCAN single point with Bader charges (9 atoms, 288 k-points): 17 s on 4 vCPUs (AMD EPYC)."]}}